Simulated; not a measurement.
{"formula": "Y2Al", "space_group": "P6_3/mmc", "property": "magnetic ground state among collinear orders", "method": {"name": "r²SCAN", "program": "dft", "known_error": "On metals with no moment on V to Ni or in an f shell in our tests, it told rightly whether a magnet has a net moment or is an antiferromagnet in 4 of 7, gave moments to 7 of 18 that have no magnetic order, and made weak magnets' moments several times too large. Its competing phases and elements may have used any of our builds. Put on one zero, their energies agreed within 0.13 meV per atom in nine of ten, but about one magnetic run in fifty ended in another state."}, "notes": ["The moments are spins alone, and a site's is that within a sphere whose radius is about 0.4 of its atom's shortest bond.", "A label such as Y1 counts that element's sites, in the structure's order.", "The polarisation is averaged over about 0.1 eV."], "caution": "Some of these results are doubtful; see the notes after them.", "values": {"magnetic_order": "ferromagnetic", "kind_of_order_is_decided_in_this_method": false, "net_moment_μB_per_formula_unit": 0.73, "magnetisation_T": 0.11, "site_moments_μB": {"Y1": 0.26, "Y2": 0.14, "Al": -0.04}, "spin_polarisation_at_fermi_level_percent": 54, "list_of_orders": [{"order": "parallel spins", "energy_meV_per_magnetic_atom": 0}, {"order": "spins opposed in half of the Y1–Y1 pairs at 3.34 Å", "energy_meV_per_magnetic_atom": 1.0}, {"order": "no moments", "energy_meV_per_magnetic_atom": 1.4}]}, "structure": {"cell": {"a": 5.258, "c": 6.684}, "sites": [["Y", "2a", 0, 0, 0], ["Y", "2c", "1/3", "2/3", 0.25], ["Al", "2d", "1/3", "2/3", 0.75]], "relaxed_in": "r²SCAN", "starting_structure": "a calculated one from the Alexandria database"}, "ground_state": {"method": "r²SCAN", "program": "dft", "energy_above_hull_meV_per_atom": 14}, "notes_on_the_results": {"notes": ["By their coarse meshes of k-points, the list's energies can be several meV off.", "The crystal lies 14 meV per atom above another structure of this formula, one from the Materials Project in space group Pnma.", "The magnetic order is undecided, since the lowest states are too close to rank with confidence. One of them has opposed spins and no net moment, and the values are for another. DFT often gives a metal weak moments that the real one lacks, so this one's may not be real.", "This is the lowest state found from seven collinear starts. The list's distances and energies, per Y, are from rougher runs with fewer k-points, on the structure relaxed from parallel spins. With the two compared states relaxed and with the full k-points, the best other state, which has no moments, lies 2.8 meV per Y higher. An order that turns over less often, as with two layers up and two down, or unevenly, as with one spin in four, lies closer to parallel spins, at +1.0 meV per Y with the full k-points, but isn't counted as the best other state."]}}